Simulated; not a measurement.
{"formula": "C5H5ClN2", "space_group": "P2_1/c", "property": "spin–orbit splittings at the band edges", "method": {"name": "r²SCAN with spin–orbit coupling", "program": "dft", "known_error": "In our tests on 11 semiconductors with no atom heavier than tellurium, r²SCAN's split-off energies were typically 5% under the measured ones (in Carrier and Wei, arXiv:cond-mat/0403409), while its gaps are usually too narrow, and its spin splittings have had only one test against measurement (Sakano et al., arXiv:1205.3005)."}, "notes": ["The bands, and so the gap, were made self-consistent with spin–orbit coupling, with no atom moved.", "The crystal has an inversion, which with time reversal keeps every level twofold, so no band's spins are split.", "Coordinates of k are in the reciprocal axes of the conventional cell.", "The remaining notes are on the crystal's structure and ground state.", "In a crystal of molecules, the gap in r²SCAN+rVV10 was typically 35 to 45% narrower than by G₀W₀ in our tests."], "values": {"r²SCAN_gap_without_the_coupling_eV": 3.03, "r²SCAN_gap_with_the_coupling_eV": 3.03, "valence_top_at": "Γ", "conduction_bottom_at": "near k = (0.35, 0.47, −0.43)", "valence_spin_splitting_meV": 0, "valence_spin_splitting_coefficient_α_eV_Å": 0, "conduction_spin_splitting_meV": 0, "conduction_spin_splitting_coefficient_α_eV_Å": 0}, "structure": {"cell": {"a": 13.205, "b": 5.743, "c": 7.011, "beta": 103.87}, "sites": [["C", "4e", 0.1489, 0.1459, 0.469], ["C", "4e", 0.2208, 0.7046, 0.0973], ["C", "4e", 0.2466, 0.2219, 0.4447], ["C", "4e", 0.3187, 0.6403, 0.0772], ["C", "4e", 0.332, 0.0789, 0.5009], ["H", "4e", -0.0067, 0.2164, 0.4306], ["H", "4e", 0.065, 0.0747, 0.8376], ["H", "4e", 0.2081, 0.6261, 0.6567], ["H", "4e", 0.2545, 0.1071, 0.8851], ["H", "4e", 0.4078, 0.1348, 0.4851], ["N", "4e", 0.0638, 0.2146, 0.9239], ["N", "4e", 0.1375, 0.5651, 0.0456], ["Cl", "4e", 0.4228, 0.6676, 0.6387]], "relaxed_in": "r²SCAN+rVV10", "starting_structure": "a measured one from the Crystallography Open Database"}, "ground_state": {"method": "r²SCAN+rVV10", "program": "dft", "energy_above_hull_meV_per_atom": 272, "magnetic_order": "none"}, "notes_on_the_results": {"notes": ["Without the coupling, neither edge is a threefold level that lies clear of the other bands, so no split-off energy is given."]}, "run_times": {"this_property": ["r²SCAN single point, 2 runs (52 atoms): 7 s (105 k-points) and 11 s (24 k-points) on 16 vCPUs.", "r²SCAN single point with band energies, 6 runs (52 atoms, 24 k-points): from 4 s (bands at 10 k-points) to 27 s (bands at 72 k-points) on 16 vCPUs, summing to 77 s.", "r²SCAN+SOC single point with band energies (52 atoms, 24 k-points, with a search for the band edges over many further k-points): 80 s on 16 vCPUs (Intel Xeon).", "Together these used 47 vCPU-minutes."]}}